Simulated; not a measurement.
{"formula": "La2RuCu", "space_group": "Amm2", "property": "electric field gradients and quadrupole couplings", "method": {"name": "r²SCAN", "program": "dft", "known_error": "In our tests on 74 crystals, 83 quadrupole couplings of various elements lay typically 10% from the measured ones, and within 25% four times in five, though small ones can be far off."}, "notes": ["The gradients are for atoms at rest. Vzz is the tensor's principal value of largest size. A coupling is the size of eQVzz/h, for the isotope's tabulated quadrupole moment Q (Stone, IAEA, INDC(NDS)-0833, 2021). A site's number counts its element's sites in the structure's order."], "caution": "Some of these results are doubtful; see the notes after them.", "structure": {"cell": {"a": 4.378, "b": 4.052, "c": 10.732}, "sites": [["La", "2a", 0, 0, 0], ["La", "2b", 0.5, 0, 0.2773], ["Ru", "2a", 0, 0, 0.721], ["Cu", "2b", 0.5, 0, 0.5723]], "relaxed_in": "r²SCAN", "starting_structure": "a calculated one from the Alexandria database"}, "values": {"sites": {"La1": {"Vzz_1e21_V_per_m2": 4.73, "asymmetry": 0.25, "isotope": "139La", "quadrupole_coupling_size_MHz": 23.6, "highest_NQR_line_MHz": 5.02}, "La2": {"Vzz_1e21_V_per_m2": -3.79, "asymmetry": 0.36, "isotope": "139La", "quadrupole_coupling_size_MHz": 18.9, "highest_NQR_line_MHz": 3.99}, "Ru": {"Vzz_1e21_V_per_m2": -4.49, "asymmetry": 0.33, "isotope": "101Ru", "quadrupole_coupling_size_MHz": 50.0, "highest_NQR_line_MHz": 14.7}, "Cu": {"Vzz_1e21_V_per_m2": 4.76, "asymmetry": 0.76, "Vzz_axis": "along b", "isotope": "63Cu", "quadrupole_coupling_size_MHz": 25.3, "highest_NQR_line_MHz": 13.8}}}, "ground_state": {"method": "r²SCAN", "program": "dft", "energy_above_hull_meV_per_atom": 64, "magnetic_order": "none"}, "notes_on_the_results": {"notes": ["By Löwdin's projections, Cu's d orbitals hold 9.68 electrons, and dxy + dx²−y² − (dxz + dyz)/2 − dz² is 0.00, with z along the axis of Vzz. These counts move charge from anions to cations, so they compare only between sites with like neighbours, and to about 0.03 electron. A positive imbalance makes Vzz more positive, but uneven p orbitals, which aren't counted, often outweigh it.", "At La1, La2 and Ru, a coarser mesh of k-points may change the gradient by up to a quarter, or by 0.04 × 10²¹ V/m² where it is small.", "The remaining notes are on the crystal's structure and ground state.", "Started from a learned potential's guess instead, DFT relaxes the crystal into another form, with space group Amm2 and 23.97 Å³ per atom, which is 5 meV per atom lower.", "Another structure of this formula, one from OQMD in space group P2_1/m, lies 44 meV per atom below the crystal."]}, "run_times": {"this_property": ["r²SCAN single point with electric field gradients, 2 runs (4 atoms): 12 s (4,200 k-points) and 77 s (10,880 k-points) on 16 vCPUs.", "r²SCAN single point (4 atoms, 2,304 k-points): 48 s on 4 vCPUs (AMD EPYC).", "Together these used 27 vCPU-minutes."]}}